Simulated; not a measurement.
{"formula": "CuCd2GaSe4", "space_group": "I-42m", "property": "dielectric response", "method": {"name": "r²SCAN perturbation theory for the field, and r²SCAN+rVV10 finite displacements for the vibrations, at 0 K", "program": "dft"}, "notes": ["In our tests on crystals that have gaps under 1.5 eV and no Pb or Bi, the electronic permittivity was up to 40% off.", "Our six compounds of Cu had electronic permittivities 15 to 38% too high.", "The indices and the reflectance, at normal incidence, hold well below the gap and above the vibrations, and the polarisability is by Clausius and Mossotti's relation. A single permittivity is a mean over directions, and the single index and the reflectance follow from the mean electronic permittivity. The principal indices are listed lowest first, and the birefringence is their spread.", "Tensors have x along a and y in the plane of a and b, and a Born tensor is that of the atom at its site's listed position, with a row for each direction of the field.", "The listed frequencies are harmonic, at Γ and transverse, with each degenerate set given once. Stability away from Γ wasn't calculated.", "The static permittivity is for a cell that keeps its shape, so it leaves out any part from a piezoelectric strain.", "The remaining notes are on the crystal's structure and ground state.", "r²SCAN+rVV10 puts Cu's and Ag's filled d levels too high, so such a compound's gap is typically 0.6 to 1.1 eV too narrow, and can close."], "caution": "Some of these results are doubtful; see the notes after them.", "values": {"static_permittivity": 11.2, "electronic_permittivity": 8.16, "ionic_permittivity": 3.06, "refractive_index": 2.86, "principal_refractive_indices": [2.841, 2.864, 2.864], "birefringence": 0.024, "reflectance_below_the_gap": 0.232, "electronic_polarisability_Å3_per_formula_unit": 33.4, "static_permittivity_tensor": [[11.3, 0, 0], [0, 11.3, 0], [0, 0, 11.0]], "electronic_permittivity_tensor": [[8.2, 0, 0], [0, 8.2, 0], [0, 0, 8.07]], "born_charges_e": [{"site": "Cu", "mean": 1.01, "tensor": [[1.07, 0, 0], [0, 1.07, 0], [0, 0, 0.88]]}, {"site": "Cd", "mean": 2.25, "tensor": [[2.12, 0.13, 0], [-0.13, 2.12, 0], [0, 0, 2.51]]}, {"site": "Ga", "mean": 2.65, "tensor": [[2.75, 0, 0], [0, 2.75, 0], [0, 0, 2.45]]}, {"site": "Se", "mean": -2.04, "tensor": [[-2.01, -0.04, 0.49], [-0.04, -2.01, 0.49], [0.39, 0.39, -2.09]]}], "infrared_active_frequencies_cm-1": [48, 71, 76, 141, 158, 178, 182, 190, 228, 234], "permittivity_that_each_adds": [0.14, 0.11, 0.01, 0.31, 0.06, 0.6, 0.92, 0.0, 0.32, 0.59], "other_optical_frequencies_cm-1": [57, 171, 174, 195, 216], "highest_polar_longitudinal_frequency_cm-1": 250}, "structure": {"cell": {"a": 5.802, "c": 11.782}, "sites": [["Cu", "2a", 0, 0, 0], ["Cd", "4d", 0, 0.5, 0.25], ["Ga", "2b", 0, 0, 0.5], ["Se", "8i", 0.2499, 0.2499, 0.3895]], "relaxed_in": "r²SCAN+rVV10", "starting_structure": "a calculated one from the Materials Project"}, "ground_state": {"method": "r²SCAN+rVV10", "program": "dft", "energy_above_hull_meV_per_atom": 21, "magnetic_order": "none"}, "notes_on_the_results": {"notes": ["The least direct gap is only 0.56 eV in r²SCAN, whose gaps are usually too narrow, so the electronic permittivity and the figures that follow from it may be too large. In our tests r²SCAN's ε∞ was 7% above measurement in GaAs, but 29% in Cu₂O, whose band edge has d states.", "Of the 3.06 that the ions add to the mean permittivity, 0.92 comes from the vibration at 182 cm⁻¹ (kinetic energy 67% Se and 29% Cd), 0.60 from that at 178 cm⁻¹ (57% Se, 29% Cd and 14% Cu) and 0.59 from that at 234 cm⁻¹ (56% Ga and 44% Se). The lowest vibration that adds 0.1 or more is at 48 cm⁻¹ (36% Cd, 33% Se and 26% Cu), and adds 0.14. The polar vibrations' mean frequency, weighted by what each adds and taken over inverse squares, is 137 cm⁻¹.", "The lowest optical vibration's kinetic energy is 36% Cd, 33% Se and 26% Cu, and the highest one's 56% Ga and 44% Se."], "on_the_method": {"known_error": "In our tests against measurements, in r²SCAN, electronic permittivities over 5, in transition metals' compounds, were typically 16% too high (12 crystals), and static ones under 20 in those compounds were 13% off (10, mostly measured at room temperature)."}}, "run_times": {"this_property": ["r²SCAN+rVV10 finite-difference Γ-point phonons with their ground state (8 atoms, 200 k-points): 69 s on 16 vCPUs (AMD EPYC).", "r²SCAN DFPT permittivity and Born charges with their ground state (8 atoms, 200 k-points, further k-points of its own for the field's response): 41 s on 16 vCPUs (AMD EPYC).", "Together these used 29 vCPU-minutes."]}}